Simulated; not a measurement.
{"formula": "PtSn(NH3)4Cl6", "space_group": "Cmce", "property": "electric field gradients and quadrupole couplings", "method": {"name": "r²SCAN+rVV10", "program": "dft", "known_error": "In our tests on 74 crystals, 83 quadrupole couplings of various elements lay typically 10% from the measured ones, and within 25% four times in five, though small ones can be far off."}, "notes": ["The gradients are for atoms at rest. Vzz is the tensor's principal value of largest size. A coupling is the size of eQVzz/h, for the isotope's tabulated quadrupole moment Q (Stone, IAEA, INDC(NDS)-0833, 2021). A site's number counts its element's sites in the structure's order.", "Spin–orbit coupling is left out, which can move the gradients at and beside Pt and Sn. In our tests it moved some heavy elements' by next to nothing, and Bi's in Bi₂Se₃ by over half.", "Our tests had no ²H, and no ¹⁴N in a molecule. Where water or a CH₃, NH₃ or NH₄ group turns, a measured coupling is an average, and can be far smaller.", "The remaining notes are on the crystal's structure and ground state.", "In a crystal of molecules, the gap in r²SCAN+rVV10 was typically 35 to 45% narrower than by G₀W₀ in our tests.", "With spin–orbit coupling a gap in r²SCAN+rVV10 is usually too narrow, so it needn't be nearer the real one than the gap without."], "values": {"sites": {"Pt": {"Vzz_1e21_V_per_m2": null}, "Sn": {"Vzz_1e21_V_per_m2": -3.14, "asymmetry": 0.09}, "N": {"Vzz_1e21_V_per_m2": -2.69, "asymmetry": 0.09, "isotope": "14N", "quadrupole_coupling_size_MHz": 1.33, "highest_NQR_line_MHz": 1.02}, "H1": {"Vzz_1e21_V_per_m2": 3.33, "asymmetry": 0.04, "isotope": "2H", "quadrupole_coupling_size_MHz": 0.23, "highest_NQR_line_MHz": 0.175}, "H2": {"Vzz_1e21_V_per_m2": 3.33, "asymmetry": 0.04, "isotope": "2H", "quadrupole_coupling_size_MHz": 0.23, "highest_NQR_line_MHz": 0.175}, "H3": {"Vzz_1e21_V_per_m2": 3.29, "asymmetry": 0.04, "isotope": "2H", "quadrupole_coupling_size_MHz": 0.228, "highest_NQR_line_MHz": 0.173}, "Cl1": {"Vzz_1e21_V_per_m2": 17.7, "asymmetry": 0.02, "Vzz_axis": "towards a neighbouring Sn", "isotope": "35Cl", "quadrupole_coupling_size_MHz": 35.0, "highest_NQR_line_MHz": 17.5}, "Cl2": {"Vzz_1e21_V_per_m2": 15.2, "asymmetry": 0.07, "Vzz_axis": "towards a neighbouring Sn", "isotope": "35Cl", "quadrupole_coupling_size_MHz": 30.0, "highest_NQR_line_MHz": 15.0}}}, "structure": {"cell": {"a": 11.68, "b": 10.938, "c": 10.329}, "sites": [["Pt", "4a", 0, 0, 0], ["Sn", "4b", 0.5, 0, 0], ["N", "16g", 0.1251, 0.1026, 0.0867], ["H", "16g", 0.1024, 0.1916, 0.1018], ["H", "16g", 0.1449, 0.0658, 0.1748], ["H", "16g", 0.1983, 0.1046, 0.0327], ["Cl", "8f", 0, 0.1857, 0.3705], ["Cl", "16g", 0.149, 0.0893, 0.6387]], "relaxed_in": "r²SCAN+rVV10", "starting_structure": "a measured one from the Crystallography Open Database"}, "ground_state": {"method": "r²SCAN+rVV10", "program": "dft", "energy_above_hull_meV_per_atom": 33, "magnetic_order": "none"}, "notes_on_the_results": {"notes": ["In 10²¹ V/m², Vzz comes out as +15.2 (asymmetry 0.04) at Pt. That isn't given as a value, since it's what is left of large parts that cancel, on which our codes have disagreed.", "By Löwdin's projections, Cl1's p orbital along the axis of Vzz holds 1.62 electrons, and the two across it 1.95 each on average; Cl2's p orbital along the axis of Vzz holds 1.64 electrons, and the two across it 1.93 each on average. These counts move charge from anions to cations, so they compare only between sites with like neighbours, and to about 0.03 electron. In our tests such counts followed large changes of a gradient, but not always those of about 10%."]}, "run_times": {"this_property": ["r²SCAN+rVV10 single point with electric field gradients (48 atoms, 72 k-points): 16 s on 16 vCPUs (Intel Xeon).", "r²SCAN+rVV10 single point (48 atoms, 72 k-points): 28 s on 16 vCPUs (AMD EPYC).", "Together these used 12 vCPU-minutes."]}}